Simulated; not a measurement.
{"subject": "Diffusion of one Os adatom on Ir(100)", "series": ["Adatoms on Ir(100), in which the adatom changes", "Os adatoms on metals' fcc (100) faces, in which the substrate's metal changes"], "substrate": "The cell has Ir₈₀ and one adatom, in 10.84 × 10.84 Å at 90°, and is 23.2 Å high. It was cut from the fcc crystal (a = 3.834 Å in r²SCAN+rVV10), with close-packed rows along x, and its lowest 32 atoms are held. The clean slab was relaxed in each semilocal method, also from one random shake, which found nothing lower by over 0.02 eV. No other reconstruction was tried, whatever the real face does.", "method": {"r²SCAN+rVV10": "Plane-wave PAW in the DFT code, with a cutoff of 570 eV (the middle of a smooth one), 3 × 3 k-points centred on Γ, Gaussian smearing of 0.15 eV extrapolated to zero, and a dipole correction. Spin is collinear, with a free moment. Each site and saddle is converged to 0.03 eV/Å on DFT's own forces, and each saddle's DFT curvature along its path is negative or nearly zero, unless a doubt says otherwise. Forces had an SCF tolerance of 1e-6 eV an atom, which is looser than the default. Each energy had the default, and the program's search for lower electronic states.", "PBEsol": "Converged in the same way at its own lattice constant (-0.1%), with a cutoff of 420 eV. Its points began at r²SCAN+rVV10's, and it had no search of its own for other sites or paths.", "RPBE": "Converged in the same way at its own lattice constant (+1.4%), with a cutoff of 420 eV. Its points began at r²SCAN+rVV10's, and it had no search of its own for other sites or paths.", "search": "The learned potential PET-MAD-S v1.6.0 and then PET-OMAD-S v1.0.0, corrected to this case's 31 r²SCAN+rVV10 points, proposed the structures. From 5 unlike places it found 1 site and traced 1 path between sites, and 2 exchanges with one surface atom, of which DFT followed the lowest if it came within about 0.6 eV of the hops. Every energy here is DFT's, but which sites a saddle joins, and the stability of each point in other directions, rest on that corrected potential.", "left_out": "The energies have no zero-point or thermal part, and no spin–orbit coupling. The cell is neutral, and the surface has no defects but those named."}, "known_errors": ["Against 87 measured barriers on flat faces, mostly of metals, r²SCAN+rVV10's median error is 26% (0.08 eV), more often too high than too low, which misses our mark of 20%. Between cases that share an adatom or a substrate and differ by over 0.1 eV, it has the right order in 169 of 186 pairs, with a mean error of 47% of the mean difference. The measurements have errors too, and those of different laboratories sometimes differ severalfold. On the 67 that all three have, the median errors are 25% in r²SCAN+rVV10, 26% in PBEsol and 19% in RPBE.", "Against 26 measured adsorption energies of metal atoms, nearly all on metals, r²SCAN+rVV10's median error is 26% (0.53 eV; always guessing the measured median gives 15%), and it binds too strongly in 21. That misses our mark of 10%.", "A harder search from other starts, begun on another potential, was made for 24 random cases of this sort. It changed none of 31 barriers by over 0.03 eV, and 2 more had a value in only one of the searches. Rearranged structures are only met by chance, and it met one over 0.1 eV below the usual search's lowest in 1 of those cases. In one its lowest site was 1.6 eV (20%) higher.", "In 15 random cases on flat metals, two more layers with a finer k-mesh and more vacuum changed barriers by a mean of 0.01 eV (2% of their mean size) and at most 0.03 eV, and adsorption energies by a mean of 0.04 eV (1% or less of their mean size) and at most 0.14 eV. In 1 case the larger cell gave no barrier. In one more the two cells' lowest sites were unlike structures, 2.8 eV apart.", "In 11 random cases on flat metals, a wider cell changed barriers by a mean of 0.01 eV (3% of their mean size) and at most 0.07 eV, and adsorption energies by a mean of 0.04 eV (1% of their mean size) and at most 0.11 eV. In one more the two cells' lowest sites were unlike structures, 1.1 eV apart."], "meanings": "An adsorption energy is from the clean slab and the free atom, and is negative where the atom binds. A barrier for hopping is the highest saddle on the lowest route that was found from the adatom's lowest site to a copy of it, less that site's energy. A structure counts as rearranged, and not as a site, if an atom of the slab has left its place, or if the adatom lies over 2 Å below where it would touch the slab from above (by covalent radii). In an exchange the adatom takes a surface atom's place, and that atom becomes the adatom. Its barrier also counts from the lowest site.", "energies_eV": {"barrier for hopping, in the easiest direction": {"r²SCAN+rVV10": 1.428, "PBEsol": 1.437, "RPBE": 1.291}, "barrier for exchange with a surface atom": {"r²SCAN+rVV10": 0.587, "PBEsol": 0.675, "RPBE": 0.494}, "adsorption energy": {"r²SCAN+rVV10": -7.176, "PBEsol": -7.85, "RPBE": -6.268}}, "agreement_between_methods": ["The barrier for hopping spans 0.146 eV among these 3 methods, or 11% of their mean size.", "The adsorption energy spans 1.582 eV among these 3 methods, or 22% of their mean size.", "Of the easiest hop and exchange, exchange is lower in r²SCAN+rVV10, PBEsol and RPBE.", "They agree on the sign of each energy that more than one of them gives."], "rates_per_second": {"about": "At 25, 100, 250 and 400 °C, for crossing one copy of that saddle from the site that its barrier counts from, by transition-state theory with no tunnelling or recrossing. Every method takes r²SCAN+rVV10's prefactors, which treat the adatom alone, on a held slab, as a quantum harmonic oscillator. The prefactors haven't been checked against measurements, and an error of 0.1 eV in a barrier changes a rate 49-fold at 25 °C and 5.6-fold at 400 °C.", "hopping, in the easiest direction": {"prefactor": "2.1e12, 2.1e12, 2.1e12, 2.1e12 (from vibrations of 3.1, 3.1 and 4.2 THz at the site, and 4.1 and 4.6 THz across the saddle)", "r²SCAN+rVV10": "1.5e-12, 1.1e-7, 3.7e-2, 4.3e1", "PBEsol": "1.1e-12, 8.3e-8, 3.0e-2, 3.7e1", "RPBE": "3.2e-10, 7.8e-6, 7.8e-1, 4.6e2", "fastest_over_slowest": "2.9e2, 94, 25, 12"}, "exchange with a surface atom": {"prefactor": "2.1e12, 2.1e12, 2.1e12, 2.1e12 (assumed to be that for hopping in the easiest direction, so these rates may be tenfold off or more)", "r²SCAN+rVV10": "2.5e2, 2.5e4, 4.7e6, 8.5e7", "PBEsol": "8.2e0, 1.6e3, 6.7e5, 1.9e7", "RPBE": "9.5e3, 4.5e5, 3.7e7, 4.2e8", "fastest_over_slowest": "1.1e3, 2.8e2, 55, 23"}}, "routes_in_r²SCAN+rVV10": {"barrier for hopping, in the easiest direction": "Routes of this height span the whole plane. On the corrected potential one of them has 1 move, of 2.7 Å, and advances by (0.0, 2.7) Å.", "barrier for exchange with a surface atom": "On the corrected potential the Ir atom that is pushed out ends 3.7 Å from where the adatom was."}, "sites_and_saddles_in_r²SCAN+rVV10": {"lowest site": {"place": "a fourfold hollow", "nearest_neighbours_A": "1 Ir at 2.47, 3 Ir at 2.48", "height_over_the_clean_slab's_outermost_atom_A": 1.6, "most_displaced_atom_of_the_slab": "Ir, by 0.11 Å", "adatom's_Bader_charge_e": 0.18, "adatom's_Hirshfeld_moment_muB": 1.47, "cell's_moment_muB": 1.88, "change_in_the_work_function_eV": -0.39, "atoms_around_the_adatom_A": "Os 0.00 0.00 0.00; Ir -1.39 1.39 -1.51; Ir -1.38 -1.39 -1.51; Ir 1.40 1.39 -1.51; Ir 1.40 -1.39 -1.51; Ir 0.01 0.00 -3.40"}, "saddle of the hop": {"energy_over_the_lowest_site_eV": 1.428, "place": "a bridge", "nearest_neighbours_A": "2 Ir at 2.32", "height_over_the_clean_slab's_outermost_atom_A": 1.83, "most_displaced_atom_of_the_slab": "Ir, by 0.18 Å", "adatom's_Bader_charge_e": 0.18, "adatom's_Hirshfeld_moment_muB": 1.95, "cell's_moment_muB": 2.29, "change_in_the_work_function_eV": -0.51, "adatom's_rough_share_of_the_motion_along_the_path": 0.97, "atoms_around_the_adatom_A": "Os 0.00 0.00 0.00; Ir -1.52 0.00 -1.75; Ir 1.52 0.00 -1.75; Ir -1.37 -2.72 -1.81; Ir 1.37 -2.72 -1.81; Ir -1.37 2.72 -1.81; Ir 1.37 2.72 -1.81; Ir 0.00 -1.35 -3.60; Ir 0.00 1.35 -3.60"}, "saddle of the exchange": {"energy_over_the_lowest_site_eV": 0.587, "nearest_neighbours_A": "1 Ir at 2.32, 2 Ir at 2.40", "height_over_the_clean_slab's_outermost_atom_A": 1.42, "most_displaced_atom_of_the_slab": "Ir, by 1.28 Å, with its neighbours 1 Os at 2.32, 2 Ir at 2.42 Å", "adatom's_Bader_charge_e": 0.21, "adatom's_Hirshfeld_moment_muB": 0.91, "cell's_moment_muB": 1.09, "change_in_the_work_function_eV": -0.16, "adatom's_rough_share_of_the_motion_along_the_path": 0.11, "atoms_around_the_adatom_A": "Os 0.00 0.00 0.00; Ir -1.60 -1.60 -0.51; Ir 1.71 -0.97 -1.38; Ir -0.97 1.71 -1.38; Ir 1.75 1.75 -1.40; Ir 0.38 0.38 -3.25; Ir 0.39 -2.33 -3.21; Ir -2.33 0.39 -3.21; Ir -3.76 -0.94 -1.38; Ir -0.94 -3.76 -1.38"}, "end of the exchange": {"nearest_neighbours_A": "1 Ir at 2.45, 2 Ir at 2.65, 2 Ir at 2.66, 2 Ir at 2.67, 2 Ir at 2.77", "height_over_the_clean_slab's_outermost_atom_A": 0.05, "most_displaced_atom_of_the_slab": "Ir, by 2.46 Å, with its neighbours 1 Os at 2.45, 2 Ir at 2.54, 1 Ir at 2.59 Å", "place": "in the place of the atom that it pushed out", "adatom's_Bader_charge_e": 0.32, "adatom's_Hirshfeld_moment_muB": 0.24, "cell's_moment_muB": 1.22, "change_in_the_work_function_eV": -0.36, "atoms_around_the_adatom_A": "Os 0.00 0.00 0.00; Ir -1.30 -1.30 1.62; Ir 1.34 -1.36 -1.84; Ir -1.36 1.34 -1.84; Ir 1.34 1.34 -1.87; Ir -1.36 -1.36 -1.84; Ir 2.67 0.00 -0.05; Ir 0.00 2.67 -0.05; Ir 0.01 -2.77 0.01; Ir -2.77 0.01 0.01; Ir -0.02 -0.02 -3.80; Ir 2.70 2.70 -0.05; Ir 2.70 -2.74 -0.05; Ir -2.74 2.70 -0.05; Ir -2.73 -2.73 0.01"}}, "clean_surface": {"work_function_eV": {"r²SCAN+rVV10": 5.73, "PBEsol": 5.68, "RPBE": 5.4}, "top_layer's_d_band_centre_from_the_Fermi_level_eV": {"r²SCAN+rVV10": {"Ir": -2.19}}}, "free_atom": {"moment_muB": {"r²SCAN+rVV10": 4.0, "PBEsol": 4.0, "RPBE": 4.0}}, "run_times": ["r²SCAN+rVV10 relaxation of a bulk metal in the DFT code (1 atoms): 12 s on 8 vCPUs (AMD EPYC).", "r²SCAN+rVV10 relaxation of a clean slab (80 atoms): 676 s on 16 vCPUs (AMD EPYC).", "search for sites and paths on the learned potential PET-MAD-S v1.6.0 (81 atoms): 180 s on 8 vCPUs (Intel Xeon).", "r²SCAN+rVV10 single points that steer the search in the DFT code, 3 runs (81 atoms): 22 to 24 s each on one H100.", "search for sites and paths on the learned potential PET-OMAD-S v1.0.0, corrected to the DFT points so far, 2 runs (81 atoms): 144 to 266 s each on 8 vCPUs (AMD EPYC, Intel Xeon).", "r²SCAN+rVV10 points that settle a minimum, and its search for lower states, in the DFT code, 2 runs (81 atoms): 89 to 124 s each on one H100.", "r²SCAN+rVV10 points that settle a saddle, and its search for lower states, in the DFT code, 3 runs (81 atoms): 64 to 93 s each on one H100.", "r²SCAN+rVV10 single point of a clean slab, with the search for lower states, in the DFT code (80 atoms): 773 s on 16 vCPUs (AMD EPYC).", "r²SCAN+rVV10 states of a free atom in the DFT code (1 atoms): 363 s on 8 vCPUs (AMD EPYC).", "r²SCAN+rVV10 single points for the adatom's vibrations in the DFT code, 2 runs (81 atoms): 53 to 55 s each on one H100.", "PBEsol relaxation of a bulk metal in the DFT code (1 atoms): 8 s on 8 vCPUs (AMD EPYC).", "PBEsol relaxation of a clean slab, 2 runs (80 atoms): 42 to 250 s each on 16 vCPUs (AMD EPYC).", "PBEsol single point of a clean slab, with the search for lower states, in the DFT code (80 atoms): 277 s on 16 vCPUs (AMD EPYC).", "PBEsol states of a free atom in the DFT code (1 atoms): 23 s on 8 vCPUs (AMD EPYC).", "PBEsol points that settle a minimum, and its search for lower states, in the DFT code (81 atoms): 64 s on one H100.", "PBEsol points that settle a saddle, and its search for lower states, in the DFT code, 3 runs (81 atoms): 41 to 61 s each on one H100.", "RPBE relaxation of a bulk metal in the DFT code (1 atoms): 9 s on 8 vCPUs (AMD EPYC).", "RPBE relaxation of a clean slab, 2 runs (80 atoms): 30 to 284 s each on 16 vCPUs (AMD EPYC).", "RPBE single point of a clean slab, with the search for lower states, in the DFT code (80 atoms): 300 s on 16 vCPUs (AMD EPYC).", "RPBE states of a free atom in the DFT code (1 atoms): 55 s on 8 vCPUs (AMD EPYC).", "RPBE points that settle a minimum, and its search for lower states, in the DFT code (81 atoms): 64 s on one H100.", "RPBE points that settle a saddle, and its search for lower states, in the DFT code, 3 runs (81 atoms): 37 to 41 s each on one H100."]}